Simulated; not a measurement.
{"formula": "Cs2Mn(SO4)2·6H2O", "space_group": "P2_1/c", "property": "band gap", "method": {"name": "HSE06, without phonons or spin–orbit coupling", "program": "dft"}, "notes": ["The least direct gap is taken within one spin.", "Excitations within a partly filled d shell can absorb light far below this gap.", "Coordinates of k are in the reciprocal axes of the conventional cell.", "The remaining notes are on the crystal's structure and ground state.", "r²SCAN+U can choose the wrong magnetic order, or give one to a crystal that really has none."], "caution": "The crystal's structure or ground state is in some doubt; see the notes after the results.", "values": {"band_gap_eV": 5.42, "gap_type": "indirect, but nearly direct", "valence_top_at": "zone-boundary point k = (0.5, 0, 0)", "conduction_bottom_at": "Γ", "least_direct_gap_eV": 5.44, "least_direct_gap_at": "Γ", "sizes_of_the_largest_moments_within_atomic_spheres_μB": {"Mn": 4.3}}, "structure": {"cell": {"a": 6.389, "b": 12.954, "c": 9.385, "beta": 107.09}, "sites": [["Cs", "4e", 0.3546, 0.1439, 0.6327], ["Mn", "2a", 0, 0, 0], ["H", "4e", 0.025, 0.6869, 0.6576], ["H", "4e", 0.0796, 0.6012, 0.7814], ["H", "4e", 0.0897, 0.1314, 0.2425], ["H", "4e", 0.3209, 0.1026, 0.2188], ["H", "4e", 0.3182, 0.6439, 0.5206], ["H", "4e", 0.3444, 0.5659, 0.4015], ["S", "4e", 0.2615, 0.6442, 0.1023], ["O", "4e", 0.0008, 0.1139, 0.8237], ["O", "4e", 0.0614, 0.681, 0.1374], ["O", "4e", 0.1647, 0.1148, 0.1682], ["O", "4e", 0.2012, 0.5783, 0.968], ["O", "4e", 0.3041, 0.5702, 0.4944], ["O", "4e", 0.3983, 0.5825, 0.2299], ["O", "4e", 0.3917, 0.7339, 0.0797]], "relaxed_in": "r²SCAN+U (U = 1.7 eV on Mn)", "starting_structure": "a measured one from the Crystallography Open Database"}, "ground_state": {"method": "r²SCAN+U", "program": "dft", "energy_above_hull_meV_per_atom": 0, "band_gap_eV": 4.32, "magnetic_order": "ferromagnetic", "kind_of_order_is_decided_in_this_method": false}, "notes_on_the_results": {"notes": ["Both edges belong to the majority spin.", "The remaining notes are on the crystal's structure and ground state.", "The magnetic order is undecided, since the lowest states are too close to rank with confidence.", "The gap depends on the order: in r²SCAN+U and on the same k-points, another state, with opposed spins and no net moment, has a gap that is 0.07 eV wider."], "on_the_method": {"known_error": "We have no test on such salts of divalent manganese, and in our tests on ten ionic halides without moments, to which it gave 4 to 6 eV, HSE06 was 1.1 to 2.6 eV narrower than the measured band gap."}}, "run_times": {"this_property": ["HSE06 single point with band energies (62 atoms, 8 k-points, bands at 4 k-points, spin-polarised): 54 s on 32 vCPUs (AMD EPYC)."]}}